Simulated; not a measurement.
{"formula": "Sr2Pd2Au", "space_group": "Immm", "property": "Bader charges", "method": {"name": "r²SCAN, with Bader's analysis of the density", "program": "our DFT code", "known_error": "In our tests on over 100 crystals, our DFT code's and VASP's mean charges of an element differed by 0.01 e in the median, and by about 0.3 e at most, in perchlorates, where our DFT code's match a calculation with all the electrons."}, "notes": ["A Bader charge is not an oxidation state: in a salt it's usually smaller, and in an alloy it also counts how the atoms share the space.", "Our own script averages the atoms' charges, and gives any maximum of the density on a bond between two like atoms of a non-metal or metalloid to those atoms.", "Electrons between the atoms, as in an electride, count as an atom's unless the density has a maximum there.", "The values leave out spin–orbit coupling."], "values": {"mean_charges_e": {"Sr": 1.35, "Pd": -0.88, "Au": -0.92}, "mean_basin_volumes_Å3": {"Sr": 19.4, "Pd": 25.9, "Au": 29.7}}, "structure": {"cell": {"a": 4.693, "b": 5.738, "c": 8.94}, "sites": [["Sr", "4i", 0, 0, 0.3009], ["Pd", "4g", 0, 0.2606, 0], ["Au", "2b", 0, 0.5, 0.5]], "relaxed_in": "r²SCAN", "starting_structure": "a calculated one from the Alexandria database"}, "ground_state": {"method": "r²SCAN", "program": "our DFT code", "energy_above_hull_meV_per_atom": 14, "magnetic_order": "none"}, "run_times": {"this_property": ["Our DFT code, r²SCAN single point with Bader charges (5 atoms, 784 k-points): 10 s on 4 vCPUs (AMD EPYC)."]}}